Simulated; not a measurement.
{"formula": "NbCuGeSi", "space_group": "P4/nmm", "property": "electric field gradients and quadrupole couplings", "method": {"name": "r²SCAN", "program": "dft", "known_error": "In our tests on 74 crystals, 83 quadrupole couplings of various elements lay typically 10% from the measured ones, and within 25% four times in five, though small ones can be far off."}, "notes": ["The gradients are for atoms at rest. Vzz is the tensor's principal value of largest size. A coupling is the size of eQVzz/h, for the isotope's tabulated quadrupole moment Q (Stone, IAEA, INDC(NDS)-0833, 2021)."], "caution": "Some of these results are doubtful; see the notes after them.", "structure": {"origin_choice": 2, "cell": {"a": 3.634, "c": 8.819}, "sites": [["Nb", "2c", 0.25, 0.25, 0.267], ["Cu", "2a", 0.75, 0.25, 0], ["Ge", "2b", 0.75, 0.25, 0.5], ["Si", "2c", 0.25, 0.25, 0.8232]], "relaxed_in": "r²SCAN", "starting_structure": "a calculated one from the Open Quantum Materials Database"}, "values": {"sites": {"Nb": {"Vzz_1e21_V_per_m2": -1.89, "asymmetry": 0.0, "isotope": "93Nb", "quadrupole_coupling_size_MHz": 14.6, "highest_NQR_line_MHz": 2.44}, "Cu": {"Vzz_1e21_V_per_m2": 1.45, "asymmetry": 0.0, "Vzz_axis": "along c", "isotope": "63Cu", "quadrupole_coupling_size_MHz": 7.7, "highest_NQR_line_MHz": 3.85}, "Ge": {"Vzz_1e21_V_per_m2": -10.2, "asymmetry": 0.0, "isotope": "73Ge", "quadrupole_coupling_size_MHz": 48.4, "highest_NQR_line_MHz": 8.07}, "Si": {"Vzz_1e21_V_per_m2": 3.48, "asymmetry": 0.0}}}, "ground_state": {"method": "r²SCAN", "program": "dft", "energy_above_hull_meV_per_atom": 42, "magnetic_order": "none"}, "notes_on_the_results": {"notes": ["By Löwdin's projections, Cu's d orbitals hold 9.69 electrons, and dxy + dx²−y² − (dxz + dyz)/2 − dz² is +0.03, with z along the axis of Vzz. These counts move charge from anions to cations, so they compare only between sites with like neighbours, and to about 0.03 electron. A positive imbalance makes Vzz more positive, but uneven p orbitals, which aren't counted, often outweigh it.", "At Nb, Ge and Si, a coarser mesh of k-points may change the gradient by up to a quarter, or by 0.04 × 10²¹ V/m² where it is small."]}, "run_times": {"this_property": ["r²SCAN single point with electric field gradients (8 atoms, 3,380 k-points): 12 s on 16 vCPUs (AMD EPYC).", "r²SCAN single point with electric field gradients (8 atoms, 1,620 k-points): 27 s on 4 vCPUs (AMD EPYC).", "r²SCAN single point (8 atoms, 768 k-points): 22 s on 4 vCPUs (Intel Xeon).", "Together these used 6.5 vCPU-minutes."]}}